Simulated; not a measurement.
{"formula": "Y3Ir", "space_group": "Cmcm", "property": "magnetic ground state among collinear orders", "method": {"name": "r²SCAN", "program": "dft", "known_error": "On metals with no moment on V to Ni or in an f shell in our tests, it told rightly whether a magnet has a net moment or is an antiferromagnet in 4 of 7, gave moments to 7 of 18 that have no magnetic order, and made weak magnets' moments several times too large. Its competing phases and elements may have used any of our builds. Put on one zero, their energies agreed within 0.13 meV per atom in nine of ten, but about one magnetic run in fifty ended in another state."}, "notes": ["The moments are spins alone, and a site's is that within a sphere whose radius is about 0.4 of its atom's shortest bond.", "A label such as Y1 counts that element's sites, in the structure's order.", "The values with spin–orbit coupling rest on a further run, with no atom moved and the spins started along c. All the others leave it out.", "The polarisation is averaged over about 0.1 eV."], "caution": "Some of these results are doubtful; see the notes after them.", "structure": {"cell": {"a": 3.86, "b": 12.34, "c": 9.174}, "sites": [["Y", "4c", 0, 0.0764, 0.25], ["Y", "8f", 0, 0.3564, 0.0678], ["Ir", "4c", 0, 0.7446, 0.25]], "relaxed_in": "r²SCAN", "starting_structure": "a calculated one from the Alexandria database"}, "values": {"magnetic_order": "ferromagnetic", "kind_of_order_is_decided_in_this_method": false, "net_moment_μB_per_formula_unit": 0.34, "magnetisation_T": 0.036, "site_moments_μB": {"Y1": 0.04, "Ir": 0.04}, "spin_polarisation_at_fermi_level_percent": 9, "with_spin_orbit": {"net_spin_moment_μB_per_formula_unit": 0.39}, "without_it_on_the_same_k_points": {"net_spin_moment_μB_per_formula_unit": 0.35}, "list_of_orders": [{"order": "parallel spins", "energy_meV_per_magnetic_atom": 0}, {"order": "no moments", "energy_meV_per_magnetic_atom": 3.1}]}, "ground_state": {"method": "r²SCAN", "program": "dft", "energy_above_hull_meV_per_atom": 38}, "notes_on_the_results": {"notes": ["By their coarse meshes of k-points, the list's energies can be several meV off.", "Another structure of this formula, one from the Materials Project in space group Pnma, lies 36 meV per atom below the crystal.", "The magnetic order is undecided, since the lowest states are too close to rank with confidence. One of them has no moments, and the values are for another. DFT often gives a metal weak moments that the real one lacks, so this one's may not be real.", "This is the lowest state found from nine collinear starts. The list's distances and energies, per Y or Ir atom, are from rougher runs with fewer k-points, on the structure relaxed from parallel spins. With the two compared states relaxed and with the full k-points, the best other state lies 2.8 meV per Y or Ir atom higher."]}}